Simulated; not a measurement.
{"formula": "Hg3Te2S", "space_group": "Cmc2_1", "property": "orbital make-up of the electronic states", "method": {"name": "r²SCAN+rVV10, with Löwdin's projections of the states", "program": "our DFT code", "known_error": "In our tests on 61 crystals, our DFT code and VASP agreed within 0.05 eV on a centre and 1 point on a share nine times in ten, but another choice of orbitals often changes a share by 10 to 60% of itself, and typically moves a centre by 0.1 eV, or by 0.3 for an early metal's d and 0.7 for a metal's p."}, "notes": ["Our DFT code projects the states on free atoms' orbitals, made orthogonal by Löwdin's method, and our own script averages over energy, so counts and shares are approximate.", "A shell's centre is the mean energy of the middle 80% of its filled states, over all its element's atoms, and its marks are the means around their 10% and 90% points. Its count includes its share of the bonds, so a formally empty shell has one too.", "Energies are from the Fermi level, and states are counted down to −17 eV. A shell may have gaps between its marks, so its centre is a mean and needn't be a level. Weight in a distant band can pull a mark far out, and the centre too.", "Densities of states are of both spins, and are converged to about 5%, except beside narrow peaks and in dips. Those at the Fermi level are averaged over about 0.1 eV, so beside a steep edge they take in its tail.", "The rest of the states lies in shells that aren't named, such as most elements' outer s, or in no orbital, as between the atoms. Most metals' empty p shells aren't projected on, so their neighbours' counts and shares take in part of that weight.", "These states are calculated without spin–orbit coupling, which would split Hg 5d and Te 5p."], "caution": "The crystal's structure or ground state is in some doubt; see the notes after the results.", "values": {"filled_shells": {"Hg 5d": {"electrons_per_atom": 10.0, "centre_eV": -6.91, "lower_mark_eV": -7.3, "upper_mark_eV": -5.8}, "Te 5s": {"electrons_per_atom": 1.9, "centre_eV": -11.21, "lower_mark_eV": -11.7, "upper_mark_eV": -6.8}, "Te 5p": {"electrons_per_atom": 4.8, "centre_eV": -2.32, "lower_mark_eV": -6.1, "upper_mark_eV": -0.7}, "S 3p": {"electrons_per_atom": 5.0, "centre_eV": -3.15, "lower_mark_eV": -7.0, "upper_mark_eV": -1.1}}, "states_at_the_fermi_level_per_eV_per_atom": 0.004, "mean_states_per_eV_per_atom_in_ranges_from_the_fermi_level": {"−1.5 to 0 eV": 0.6, "−0.3 to 0 eV": 0.11, "0 to 0.3 eV": 0.001, "0 to 1.5 eV": 0.03}, "shares_at_the_fermi_level_percent": {"Te 5p": 62, "S 3p": 25, "Hg 5d": 11, "the rest": 2}, "states_at_the_fermi_level_per_eV_per_atom_of_its_element": {"Hg 5d": 0.001, "Te 5s": 0.0, "Te 5p": 0.007, "S 3p": 0.005}}, "structure": {"cell": {"a": 13.4, "b": 7.676, "c": 7.326}, "sites": [["Hg", "4a", 0, 0.1489, 0], ["Hg", "8b", 0.1555, 0.3214, 0.455], ["Te", "8b", 0.1626, 0.328, 0.8419], ["S", "4a", 0, 0.1563, 0.3481]], "relaxed_in": "r²SCAN+rVV10", "starting_structure": "a calculated one from the Alexandria database"}, "ground_state": {"method": "r²SCAN+rVV10", "program": "our DFT code", "energy_above_hull_meV_per_atom": 28, "magnetic_order": "none"}, "notes_on_the_results": {"notes": ["Within 1.5 eV of the Fermi level the density of states, per eV and atom and averaged over about 0.1 eV, is highest (1.08) at −1.10 eV. It stays above half of that from −2.68 to −0.73 eV. Unaveraged, it is under 0.002, as in a gap or a very light band, from about −0.02 to +0.28 eV.", "The remaining notes are on the crystal's structure and ground state.", "The ground state's bands, in r²SCAN+rVV10, touch or overlap only slightly, and that functional can close a real gap."]}, "run_times": {"this_property": ["Our DFT code, r²SCAN+rVV10 single point with density of states (12 atoms, 180 k-points, 900-point k-mesh for the density of states): 71 s on 16 vCPUs (AMD EPYC)."]}}